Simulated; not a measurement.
{"formula": "LaTe3", "space_group": "Cmcm", "property": "relaxed structure and ground state", "method": {"name": "revPBE", "program": "dft", "in_general": "The crystal is relaxed with density functional theory in a plane-wave PAW code, using revPBE, a GGA functional, with spin. DFT starts from a learned potential's guess (PET-MAD or PET-OMat) where that lies near the starting structure, and from the starting structure too where the guess goes far. A few collinear magnetic orders are tried wherever a moment survives, and the relaxation keeps the starting symmetry unless such an order lowers it. All this is at 0 K, for perfectly ordered crystals, without zero-point energy, spin–orbit coupling, a Hubbard U or long-range dispersion forces."}, "caution": "Some of these results are doubtful; see the notes after them.", "structure": {"cell": {"a": 4.467, "b": 32.964, "c": 4.46}, "sites": [["La", "4c", 0, 0.1841, 0.25], ["Te", "4c", 0, 0.2874, 0.25], ["Te", "4c", 0, 0.604, 0.25], ["Te", "4c", 0, 0.8963, 0.25]], "relaxed_in": "revPBE", "starting_structure": "a calculated one from the Materials Project", "before_relaxation": {"space_group": "Cmcm", "cell": {"a": 4.428, "b": 27.172, "c": 4.431}, "sites": [["La", "4c", 0, 0.1705, 0.25], ["Te", "4c", 0, 0.295, 0.25], ["Te", "4c", 0, 0.5734, 0.25], ["Te", "4c", 0, 0.9265, 0.25]]}}, "values": {"volume_Å3_per_atom": 41.05, "density_g_per_cm3": 5.28, "formation_energy_eV_per_atom": -1.075, "band_gap_eV": 0.0, "magnetic_order": "none"}, "notes_on_the_results": {"notes": ["Relaxed LaTe₃: space group Cmcm, 8 atoms in the primitive cell, 41.05 Å³ per atom, 5.28 g/cm³", "Neighbours: La has 9 Te at 3.29 to 3.47 Å. Te1 has 5 La (4 at 3.29 and 1 at 3.40 Å). Te2 has 4 Te at 3.16 Å and 2 La at 3.46 Å. Te3 has 4 Te at 3.16 Å and 2 La at 3.47 Å.", "The strongest bonds, judged by their lengths, form layers, and the shortest contact between those is Te–Te at 7.19 Å.", "DFT ends in this structure from a learned potential's guess, which lay near the starting structure.", "Formation energy: −1.075 eV per atom, from double hcp La (space group P6_3/mmc) and trigonal Te (space group P3_121).", "Magnetism: no moments. No lower state came from starting with parallel spins.", "Band gap (revPBE): none, so it is a metal. The density of states at the Fermi level, averaged over about 0.1 eV, is 0.22 per eV per atom."], "on_the_method": {"caveats": ["Its layers, chains or molecules are all but unbound in this functional, so its volume probably depends on where the relaxation stopped."]}}, "run_times": {"this_calculation": ["revPBE single point, 4 runs (8 atoms): from 6 s (120 k-points, light settings) to 11 s (120 k-points, spin-polarised, light settings) on 4 vCPUs (AMD EPYC), summing to 36 s.", "revPBE relaxation, 2 runs (8 atoms, 15 steps): 70 s (140 k-points) and 71 s (144 k-points) on 4 vCPUs (AMD EPYC).", "revPBE relaxation (8 atoms, 432 k-points, 14 steps): 89 s on 16 vCPUs (AMD EPYC).", "revPBE single point with band energies (8 atoms, 140 k-points, bands at 166 k-points): 10 s on 16 vCPUs (AMD EPYC).", "Together these used 38 vCPU-minutes."]}}